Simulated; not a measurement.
{"formula": "Fr2PuO2Cl4", "space_group": "C2/m", "property": "magnetic ground state among collinear orders", "method": {"name": "r²SCAN+rVV10", "program": "dft", "known_error": "On compounds of Ce, Yb and the actinides in our tests, it told rightly whether a magnet has a net moment or is an antiferromagnet in 29 of 41, and gave moments to 30 of 43 that have no magnetic order."}, "notes": ["The moments are spins alone, and a site's is that within a sphere whose radius is about 0.4 of its atom's shortest bond.", "The values with spin–orbit coupling rest on a further run, with no atom moved and the spins started along c. All the others leave it out. A small change in an actinide's spin doesn't show that the coupling matters little.", "Nearly all the compounds of Fr from which the hull is built are copies of like elements' compounds, so a missing competing phase is likelier than usual.", "A partly filled 5f shell has several states in r²SCAN, and a calculation can end in one that is up to 0.1 eV per atom above the lowest, with another gap and another ranking of the magnetic orders.", "The moments on plutonium are the spins alone, without the orbital moment, which opposes the spin and is usually as large or larger. The real moments on plutonium, and their order, may be quite different, or they may vanish.", "r²SCAN puts the filled 5f levels of plutonium too high and the empty ones too low, so the real gap may be much wider than r²SCAN's, as it was by 1.5 to 2 eV in our tests of three dioxides."], "caution": "Some of these results are doubtful; see the notes after them.", "values": {"magnetic_order": "ferromagnetic", "kind_of_order_is_decided_in_this_method": false, "net_moment_μB_per_formula_unit": 2.0, "magnetisation_T": 0.088, "site_moments_μB": {"Pu": 1.63, "O": -0.1}, "with_spin_orbit": {"sizes_of_spin_moments_μB": {"Pu": 1.51}, "net_spin_moment_μB_per_formula_unit": 1.88}, "without_it_on_the_same_k_points": {"sizes_of_spin_moments_μB": {"Pu": 1.63}, "net_spin_moment_μB_per_formula_unit": 2.0}, "list_of_orders": [{"order": "spins opposed in all of the Pu–Pu pairs at 5.87 Å and none at 7.10 Å", "energy_meV_per_magnetic_atom": -0.1}, {"order": "spins opposed in all of the Pu–Pu pairs at 5.87 Å and all at 7.10 Å", "energy_meV_per_magnetic_atom": -0.1}, {"order": "spins opposed in none of the Pu–Pu pairs at 5.87 Å and all at 7.10 Å", "energy_meV_per_magnetic_atom": 0.0}, {"order": "parallel spins", "energy_meV_per_magnetic_atom": 0}]}, "structure": {"cell": {"a": 11.947, "b": 7.688, "c": 5.874, "beta": 100.25}, "sites": [["Fr", "4i", 0.3361, 0, 0.6795], ["Pu", "2a", 0, 0, 0], ["O", "4i", 0.1134, 0, 0.2328], ["Cl", "8j", 0.0998, 0.2501, 0.7946]], "relaxed_in": "r²SCAN+rVV10", "starting_structure": "a guess, made by putting other elements into another crystal's structure, with its cell estimated from like compounds, by learned potentials and a fit to DFT's volumes"}, "ground_state": {"method": "r²SCAN+rVV10", "program": "dft", "energy_above_hull_meV_per_atom": 0}, "notes_on_the_results": {"notes": ["By their coarse meshes of k-points, the list's energies can be several meV off.", "The lowest orders that were compared lie within 1 meV per magnetic atom of each other, so in this method the crystal would order only below about 10 K, if at all, unless other pairs of spins couple more strongly.", "The magnetic order is undecided, since the lowest states are too close to rank with confidence. One of them has opposed spins and no net moment, and the values are for another.", "This is the lowest state found from seven collinear starts. The list's distances and energies, per Pu, are from rougher runs with fewer k-points, on the structure relaxed from parallel spins. With the full k-points, and relaxed only where that promised a gain, the best other state lies within 0.1 meV per Pu of it. The gap depends on the order: in r²SCAN+rVV10 and on the same k-points, another state, with opposed spins and no net moment, has a gap that is 0.06 eV wider. In the rougher runs, an opposed order at 0.0 meV per Pu has a gap in r²SCAN+rVV10 that is 0.13 eV wider than parallel spins'. The list leaves out further states, from 0.0 up."]}}